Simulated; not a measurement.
{"material": "amorphous Sb₁₅Te₈₅", "family": "chalcogenide glasses", "design": {"Ge": 0, "As": 0, "Sb": 15, "Si": 0, "Ga": 0, "chalcogens": {"Te": 100}}, "nominal_atomic_percent": {"Sb": 15, "Te": 85.0}, "method": "A learned potential (a NEP fitted to r²SCAN-D3) cooled 16 melts of about 400 atoms from 1400 K at 0.5 K/ps in LAMMPS. The melts were cooled under 0.1 GPa, which was then released. The densities and neighbours are the potential's, at 300 K, over the 12 that stayed amorphous. The mean coordination counts an atom's neighbours, which lie within 1.18 times the sum of the covalent radii. The neighbours are counted in the same way. The rest are means over small cells, which the potential quenched faster. r²SCAN-D3 in the DFT code relaxed the atoms without spin, in a cell whose volume the potential had set, and HSE06 was run on the result. A gap lies between a cell's highest filled and lowest empty levels at Γ. The gap without tail states leaves about four orbitals per hundred atoms out of each band. The formation energy is from the elements' crystals, with no correction. The quench is many orders of magnitude faster than any real melt's, and the glass has no hydrogen or pores, so a deposited film may be denser or lighter. This composition may crystallise or unmix when it is really melted. In tests r²SCAN-D3 lowered the potential's resting cells by 20 to 75 meV/atom, so the potential's structures are approximate. No glass with Sb and without Ge was compared with measurements. In such selenides this potential has given Sb four Se at 2.72 Å, where measured Ge–Ga–Sb–Se glasses have three at 2.58 Å, so this network may be its artefact.", "check_against_measurements": {"summary": "This method's density was compared with 44 bulk chalcogenide glasses. It was 5% low on average and 12% low at worst, and a change between any two was off by 4.4% (root mean square). Between like glasses of one series it did no better than keeping the volume of an atom constant. The error follows the composition, for a reason that is unchecked. Ge–As–Se glasses with at most 25% Ge and at least 60% Se were 6 to 10% too light and GeS₂ 12%, while selenides with 33 to 40% Ge were within 2%, glasses with Ga within about 3%, and tellurides 0 to 5% too light. The number density is the same quantity over the known mean mass, so it has the same errors. No deposited film was compared, and nor was any gap, formation energy or coordination number.", "properties": {"density": {"bar": "met", "least_change_taken_as_resolved": "13%"}, "number density": {"bar": "met", "least_change_taken_as_resolved": "13%"}}}, "density_g_per_cm3": {"mean": 6.072, "standard_error": 0.009}, "atoms_per_nm3": {"mean": 28.857, "standard_error": 0.044}, "mean_coordination": {"mean": 3.05, "standard_error": 0.023}, "formation_energy_ev_per_atom": {"mean": 0.061, "standard_error": 0.004}, "r2scan_gap_ev": {"mean": 0.253, "standard_error": 0.023}, "r2scan_gap_without_tail_states_ev": {"mean": 0.76, "standard_error": 0.034}, "hse06_gap_ev": {"mean": 0.38, "standard_error": 0.036}, "hse06_gap_without_tail_states_ev": {"mean": 1.003, "standard_error": 0.044}, "each_glass_density_g_per_cm3": [6.126, 6.052, 6.108, 6.112, 6.071, 6.032, 6.073, 6.084, 6.034, 6.049, 6.091, 6.037], "neighbours": {"Sb": {"Sb": {"number": 0.017, "distance_angstrom": 3.026}, "Te": {"number": 4.157, "distance_angstrom": 3.011}}, "Te": {"Sb": {"number": 0.734, "distance_angstrom": 3.011}, "Te": {"number": 2.118, "distance_angstrom": 2.986}}}, "small_cells": {"asked": 6, "relaxed": 6, "with_hse06": 6, "whose_relaxation_ended_early": 0, "with_crystalline_order": 0}, "run_times": ["a learned potential's quench at 0.5 K/ps in LAMMPS, 4 melts to a run, 4 runs (400 atoms): 5,331 to 6,943 s each on 4 vCPUs (AMD EPYC).", "a learned potential's quench of 6 small cells in LAMMPS (80 atoms): 369 s on 4 vCPUs (AMD EPYC).", "r²SCAN-D3 relaxation, 6 runs (80 atoms): 99 to 396 s each on 16 vCPUs (AMD EPYC, Intel Xeon).", "r²SCAN-D3 single point, 6 runs (80 atoms): 9 to 39 s each on 16 vCPUs (AMD EPYC, Intel Xeon).", "HSE06 single point, 6 runs (80 atoms): 27 to 55 s each on 16 vCPUs (AMD EPYC, Intel Xeon)."]}